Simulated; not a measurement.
{"material": "amorphous B₃₃Si₃₁Ca₂₇Al₉ oxide", "nominal_atomic_percent": {"Al": 3.57, "B": 13.1, "Ca": 10.71, "O": 60.32, "Si": 12.3}, "how_its_cells_were_made": "The learned potential PET-MAD-S 1.6 cooled 6 melts of about 98 atoms (starting temperature 3700 to 4200 K) at 100 to 120 K/ps, with its pressure corrected to DFT's, to 45% of their starting temperature, and then to 300 K in a few ps. VASP, in r²SCAN+rVV10 without spin, then relaxed each glass's atoms and volume at 0 K. Springs kept the hot anions from pairing. So fast a quench leaves more disorder than a real glass has, and the composition may really crystallise or unmix.", "caution": "Some of these results are doubtful; see the notes after them.", "cell": "Number 5 of 6. One cell's values scatter about the glass's.", "atoms_in_the_cell": {"Al": 3, "B": 13, "Ca": 11, "O": 61, "Si": 13}, "structure": {"method": "A learned potential's quench, last relaxed in r²SCAN+rVV10 by our DFT code.", "cubic_cell_side_angstrom": 10.734, "positions_angstrom": {"Al": [[3.11, 4.35, 6.67], [1.61, 2.42, 10.4], [9.84, 1.4, 5.64]], "B": [[1.52, 1.85, 6.85], [5.61, 8.32, 2.1], [5.69, 0.51, 3.12], [3.09, 8.99, 1.59], [1.59, 6.56, 6.18], [8.41, 2.27, 4.17], [6.62, 3.83, 0.35], [2.87, 0.07, 10.56], [8.81, 6.04, 10.66], [4.39, 10.11, 8.54], [4.66, 7.7, 8.82], [8.18, 5.1, 8.32], [5.78, 0.79, 8.05]], "Ca": [[1.88, 9.21, 7.52], [4.76, 6.02, 0.65], [9.29, 3.33, 1.17], [8.13, 7.22, 2.62], [7.35, 9.62, 4.85], [1.94, 5.86, 9.34], [7.29, 9.06, 10.45], [8.94, 5.35, 5.64], [4.47, 7.36, 4.81], [3.63, 0.97, 5.44], [5.34, 1.55, 0.03]], "O": [[7.89, 2.9, 3.04], [0.95, 3.1, 1.19], [0.53, 1.19, 4.67], [9.11, 5.63, 1.16], [10.51, 9.43, 0.21], [8.09, 6.36, 7.56], [5.66, 10.53, 9.28], [6.54, 4.61, 1.52], [6.36, 7.63, 1.17], [3.05, 1.45, 10.73], [8.89, 7.86, 4.8], [2.37, 7.99, 2.22], [10.65, 7.5, 3.02], [0.49, 9.27, 4.99], [5.61, 0.47, 4.38], [4.57, 0.31, 7.43], [8.48, 9.4, 1.84], [0.61, 7.88, 8.83], [6.0, 8.46, 3.38], [3.76, 4.93, 5.17], [2.86, 4.63, 0.42], [0.71, 1.0, 9.79], [1.78, 5.46, 7.02], [1.8, 0.57, 6.95], [5.64, 2.14, 8.56], [9.07, 7.38, 10.25], [2.46, 2.76, 6.46], [9.53, 4.54, 7.82], [2.51, 7.51, 6.04], [3.81, 7.02, 9.58], [9.42, 0.04, 6.69], [8.52, 0.93, 4.32], [7.91, 8.92, 7.91], [4.39, 5.91, 2.91], [2.63, 10.43, 3.97], [7.51, 5.39, 3.88], [4.31, 8.76, 8.01], [3.02, 3.56, 2.92], [3.19, 10.23, 9.37], [7.1, 4.24, 7.88], [1.35, 5.46, 2.48], [0.23, 10.32, 2.64], [4.44, 8.85, 1.57], [5.64, 4.19, 10.13], [6.99, 0.59, 7.31], [1.08, 3.64, 9.16], [6.29, 7.82, 6.13], [0.75, 6.97, 0.46], [6.04, 7.39, 8.83], [4.36, 4.38, 7.87], [2.51, 10.01, 0.89], [8.23, 5.19, 9.76], [5.84, 0.52, 1.88], [0.14, 2.34, 7.08], [9.48, 2.53, 9.45], [0.33, 6.63, 5.53], [9.03, 3.0, 5.18], [8.78, 0.03, 9.3], [5.47, 3.59, 3.71], [9.53, 0.94, 0.86], [7.28, 2.71, 0.29]], "Si": [[1.11, 6.99, 2.05], [6.85, 4.19, 3.1], [10.47, 7.9, 4.63], [10.61, 7.99, 10.22], [7.03, 7.59, 7.5], [9.86, 1.03, 9.99], [2.06, 4.18, 1.74], [1.05, 10.53, 4.04], [4.12, 4.53, 3.66], [9.83, 10.17, 1.54], [5.7, 3.76, 8.5], [10.43, 3.32, 8.35], [8.29, 10.49, 7.76]]}}, "density": {"method": "The volume that VASP's r²SCAN+rVV10 gave after the learned potential's quench.", "known_error": "It was 4% from the measured density (root mean square) in 45 oxide glasses and dense films.", "g_per_cm3": 2.69}, "thermal_conductivity": {"method": "Calculated by the harmonic theory of Allen and Feldman, in r²SCAN+rVV10 without spin, by our plane-wave PAW DFT code. That relaxed the cell's atoms again at its volume, to 0.003 eV/Å, and found its force constants by perturbation theory, at 500 eV and Γ. They were interpolated to 4×4×4 wavevectors, with the long-ranged forces of the Born charges. A mode's diffusivity sums its couplings to the others by the heat flux, and we gave that sum's delta function a Gaussian's standard deviation of 1.4 meV, which is four spacings of the lower half of the modes. The modes have Bose–Einstein statistics, and the structure is frozen at every temperature. Anharmonicity, the long free paths of sound waves, any electrons' heat and a film's interfaces are left out.", "known_error": "It usually reads low, and it failed its check on films. For about 55 bulk oxide glasses at room temperature, it gave a median 0.8 of the measured value, and 0.65 to 1.1 for eight in ten. About a quarter of those were measured as diffusivities, which we multiplied by our own heat capacities. For 19 oxide and nitride films the median was 0.8 too, but that range was 0.5 to 1.6, and it predicted the changes between one laboratory's films no better than assuming none. In–Zn and In–Ga–Zn oxides read 0.45 to 0.75, and no oxide of Hf or Zr could be checked. Other temperatures are nearly unchecked, and the cold values can be much lower still, as Si₃N₄'s was at 100 K.", "at_300_k_w_per_m_k": 0.874, "along_x_y_and_z_at_300_k_w_per_m_k": [0.865, 0.92, 0.838], "by_temperature_w_per_m_k": {"100 K": 0.474, "150 K": 0.639, "200 K": 0.746, "250 K": 0.82, "300 K": 0.874, "400 K": 0.947, "500 K": 0.993, "600 K": 1.02}}, "dielectric_response": {"method": "Perturbation theory in r²SCAN+rVV10 by our DFT code, on a shifted 2×2×2 mesh, with the ions' part from the harmonic modes at Γ. One soft mode can dominate that part in a cell.", "known_error": "These weren't themselves checked against measurements. In 356 oxide cells both constants were a median 2% above those of a method in VASP, whose static constant erred by about 25% against measured oxides. That one was 1.6 to 1.8 times too high for five of nine films with much La or Zr, and only 0.4 to 0.6 of the four highest measured constants, those of Nb₂O₅, SrTa₂O₆, LaLuO₃ and a bismuth borate.", "electronic_dielectric_constant": 2.59, "static_dielectric_constant": 6.99, "mean_born_charges_e": {"Al": 2.76, "B": 2.21, "Ca": 2.39, "O": -1.71, "Si": 3.16}}, "notes_on_the_results": {"caution": ["In this cell, as last relaxed in r²SCAN+rVV10 by our DFT code, boron has only two neighbours within 2 Å at 1 of 13 sites. The learned potential's fast quench often leaves such atoms, which a real glass needn't have. In r²SCAN+rVV10, cells with them typically have a harmonic mode at 1,800 to 2,100 cm⁻¹, which cells without them lack."]}, "run_times": ["r²SCAN+rVV10 relaxation, perturbation theory with a field and Allen–Feldman sums in our DFT code (101 atoms): 456 s on 16 vCPUs (AMD EPYC)."]}